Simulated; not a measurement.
{"formula": "CaP4O11", "space_group": "Cmce", "property": "point defect", "of": {"defect": "N on O's site", "site": ["O", "16g", 0.0979, 0.0096, 0.2697]}, "method": {"name": "r²SCAN supercell at one k-point, searched from several starting structures in PBEsol, relaxed in VASP, given its energies by single points in our DFT code, corrected for its size, and set against HSE06's band edges", "program": "VASP 6.6.1 for the supercells' structures, with our DFT code for their energies, our DFT code for the band edges and the permittivity, our DFT code for the search for higher spins, and pydefect 0.10.1 for the correction", "known_error": "Twenty-four acceptors' levels were 0.26 eV from measured ones on average, and mostly too deep; formation energies were 0.5 eV off for Schottky and Frenkel pairs, nearly all in halides, and a like calculation of neutral oxygen vacancies was 0.8 eV off. All those tests but the oxygen vacancies' had VASP's energies for the supercells, and not our DFT code's. For those energies the cells weren't relaxed again in our DFT code, which would usually change the energies only slightly. A capture's relaxation and emission peak are more sensitive to that."}, "notes": ["Charges from +1 to −1 were calculated, in a supercell of 128 atoms whose images lie 12.2 Å apart. There, at one mean-value k-point, away from Γ, VASP relaxed eleven defect structures with PBEsol, and then, with r²SCAN, the best at each charge that the defect held. A relaxation stops, often at its first step in the second functional, once it is predicted to gain under 4 meV more in the first or 8 meV in the second, and that gain is counted. One that runs out of steps may have up to 50 meV left. The size correction (after Kumagai and Oba) uses a static permittivity of 3.9 to 5.7 by axis. Of three sites it is on the one that is lowest at a charge of −1, by 1.85 and 2.20 eV in PBEsol. Its other charges were started only there, and on another site its levels may differ. Of the seven sites that O has, only three were calculated.", "The remaining notes are on the crystal's structure and ground state.", "The gap in r²SCAN is typically 20 to 30% too narrow, by our tests."], "caution": "Some of these results are doubtful; see the notes after them.", "structure": {"cell": {"a": 12.715, "b": 12.182, "c": 12.708}, "sites": [["Ca", "8f", 0, 0.2335, 0.0281], ["P", "8d", 0.1792, 0, 0], ["P", "8f", 0, 0.094, 0.2876], ["P", "16g", 0.1736, 0.0619, 0.6622], ["O", "8e", 0.25, 0.3905, 0.25], ["O", "8f", 0, 0.1339, 0.3969], ["O", "8f", 0, 0.1667, 0.1958], ["O", "16g", 0.0979, 0.0096, 0.2697], ["O", "16g", 0.1251, 0.1047, 0.9788], ["O", "16g", 0.1266, 0.1502, 0.601], ["O", "16g", 0.2386, 0.0238, 0.403]], "relaxed_in": "r²SCAN", "starting_structure": "a calculated one from the Materials Project"}, "values": {"host_band_gap_eV": 7.4, "stable_charges": null, "transition_levels": [{"charges": "+1/0", "above_valence_band_eV": null, "below_conduction_band_eV": null}, {"charges": "0/-1", "above_valence_band_eV": 2.55, "below_conduction_band_eV": 4.86}], "formation_energy_with_fermi_level_at_valence_band_top_eV": {"+1": null, "0": 2.45, "-1": 5.0}, "formation_energy_with_fermi_level_in_mid_gap_eV": 1.3, "growth_for_these_energies": {"favours_the_defect": "most", "chemical_potentials_from_elements_at_0_K_eV": {"N": -1.03, "O": -3.04}, "in_equilibrium_with": ["N₂ gas at 1000 K and 1 bar", "elemental P", "solid CaP₂O₆"]}, "unpaired_electrons": {"+1": null, "0": 1, "-1": 0}, "capture_of_a_carrier": {"charge_before": 0, "captures": "electron", "zero_phonon_line_eV": 4.86, "relaxation_energy_eV": 1.33, "mean_phonon_energy_meV": 93, "huang_rhys_factor": null, "classical_barrier_to_nonradiative_capture_eV": 2.34, "emission_peak_if_radiative_eV": 3.53, "emission_width_at_300_K_eV": 0.85}}, "ground_state": {"method": "r²SCAN", "program": "our DFT code", "energy_above_hull_meV_per_atom": 0, "magnetic_order": "none"}, "notes_on_the_results": {"notes": ["Aligned by the mean electrostatic potential, HSE06's valence-band top lies 0.85 eV below r²SCAN's, and its conduction-band bottom 0.32 eV above r²SCAN's, whose gap is 6.23 eV with the supercell's settings. Unless it is said below, a deep level stays put while those edges move, so its depth changes by that edge's shift.", "The formation energies and levels are from single points in our DFT code with r²SCAN, at the same k-point, on the structures that VASP relaxed: the perfect cell's and the defect's at charges of +1, 0 and −1. The elements' energies are our DFT code's too, as the chemical potentials are. The structures, the spins, the orbitals that decide which states count and the relaxation that follows a capture are VASP's. So are r²SCAN's own gap and band edges above, and the energy by which the perfect crystal traps a carrier, which therefore compares only roughly with the energies here.", "At a charge of −1, it has 2 P at 1.54 to 1.58 Å, where O had 2 P at 1.56 to 1.63 Å. At a charge of 0, with one unpaired electron and 52% of the atoms' spin on one N, it has 2 P at 1.60 to 1.62 Å, where O had 2 P at 1.56 to 1.63 Å, and lies 0.4 Å off the site. At a charge of +1, it has 2 P at 1.61 Å, where O had 2 P at 1.56 to 1.63 Å, and lies 0.5 Å off the site.", "Where a closed shell's last filled and first empty orbitals lay close in energy and were at least partly localised, our DFT code relaxed it in r²SCAN both without spin and as a triplet. For the charge of +1, where they lay 0.04 eV apart, the triplet lies 0.55 eV higher than the closed shell once the spread carriers have moved with the band edges (0.30 eV lower before). So the spin at +1 is unsure in r²SCAN. No state with opposed spins and no net moment was sought.", "For the charge of +1 the higher spin is passed over only for how its spread carriers are counted. With the true, wider gap the defect might hold them otherwise than in r²SCAN, and that spin might then be the lower. So the energy at a charge of +1 turns on that, and isn't settled. That leaves the list of stable charges and the level (+1/0) unsettled.", "At a charge of 0 the defect can capture an electron from the conduction-band bottom, which frees 4.86 eV. The atoms then move, by 4.0 amu^½ Å in mass-weighted distance, and give 1.33 eV to phonons, so the emission peaks at 3.53 eV. Of that relaxation, 0.39 eV is the correction for the cell's size, mostly for the ions' polarisation beyond it. The motion and its forces are only those within the cell. By the forces that set off that motion, the phonons' mean energy is 93 meV, and so the Huang–Rhys factor is 14. That makes the band 0.83 eV wide at half its height in the cold, and 0.85 eV at 300 K. The two states' parabolas cross 2.3 eV up, which is the classical barrier to capture without light. Any error in HSE06's gap passes into these energies. Stiff modes rule the phonons' mean energy, and far softer ones the atoms' motion, so that Huang–Rhys factor can't be trusted. The electron is taken from its band's edge, though by this method it first traps itself in this crystal, by 1.98 eV, which would lower the zero-phonon line by as much. In our tests in GaN, this method's emission peaks were 0.15 to 0.9 eV too low.", "This method gives each carrier all of its band edge's move from r²SCAN to HSE06, or none of it, though a carrier may really take a part. Carriers that several atoms near the defect share are given none, which may leave the calculated state too low at a charge of +1 and 0. So the energy at a charge of +1 turns on that, and isn't settled. That leaves the same results unsettled.", "N₂ and O₂ are taken as no richer than at 1000 K and 1 bar, and all else is at 0 K. With the Fermi level less than 2.41 eV below the conduction-band bottom its energy is below zero, so it would form until it had pushed the Fermi level back.", "By this method, the last hole at a charge of +1 is bound hardly more deeply, if at all, than one that traps itself in the perfect crystal, which gains 1.38 eV with its self-interaction avoided. So it may belong or pass to the host, and that charge may not be stable. Only the nearest neighbours are listed, so longer bonds may be left out. HSE06 often makes so wide a gap too narrow, by a few tenths of an eV or, in the widest, by over 2 eV, so levels may lie further from one edge or both than is given, and one just inside the true gap may be missed. The edges' error also passes into the formation energies of charged states, and of those with a shallow or localised carrier.", "With two or more holes, this defect may have a lower structure than the search found, since the atoms around it can then bond or move in more ways than were tried. So the values that this is likeliest to change aren't given, and the others are for the structures that were found."]}, "run_times": {"this_property": ["Our DFT code, r²SCAN single point (64 atoms, 16 k-points): 17 s on 16 vCPUs (Intel Xeon).", "Our DFT code, HSE06 single point with band energies (64 atoms, 8 k-points, bands at 1 k-point): 4.5 min on 32 vCPUs (Intel Xeon).", "Our DFT code, r²SCAN single point with band energies (64 atoms, 32 k-points, bands at 4 k-points): 11 s on 16 vCPUs (AMD EPYC).", "Our DFT code, r²SCAN DFPT Γ-point phonons, permittivity and Born charges with their ground state (64 atoms, 16 k-points, further k-points of its own for the field's response): 9.6 min on 16 vCPUs (Intel Xeon).", "pydefect, finite-size charge corrections, 13 runs: 2 to 4 s each on 4 vCPUs (AMD EPYC), summing to 36 s.", "Our DFT code, r²SCAN relaxation of a supercell's atoms, to compare its spins (128 atoms, 1 k-point, 4 steps): 4.5 min on 4 vCPUs (Intel Xeon).", "Our DFT code, r²SCAN relaxation of a supercell's atoms, to compare its spins (128 atoms, 1 k-point, spin-polarised, 5 steps): 3.6 min on 16 vCPUs (Intel Xeon).", "Our DFT code, r²SCAN single point, 4 runs (128 atoms, 1 k-point): from 76 s to 3.5 min (charged cell) on 4 vCPUs (Intel Xeon), summing to 8.8 min.", "Its runs, timed or not, include those on the perfect crystal, and any on an element, but not those behind its hull of competing phases."]}}